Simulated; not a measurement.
{"formula": "Hg5S4Cl2", "space_group": "Cm", "property": "Bader charges", "method": {"name": "r²SCAN+rVV10, with Bader's analysis of the density", "program": "our DFT code", "known_error": "In our tests on over 100 crystals, our DFT code's and VASP's mean charges of an element differed by 0.01 e in the median, and by about 0.3 e at most, in perchlorates, where our DFT code's match a calculation with all the electrons."}, "notes": ["Sites are numbered by element in the order of the structure's list, and are given only where an element's atoms differ by 0.05 e or more.", "A Bader charge is not an oxidation state: in a salt it's usually smaller, and in an alloy it also counts how the atoms share the space.", "Our own script averages the atoms' charges, and gives any maximum of the density on a bond between two like atoms of a non-metal or metalloid to those atoms.", "The values leave out spin–orbit coupling."], "caution": "The crystal's structure or ground state is in some doubt; see the notes after the results.", "values": {"mean_charges_e": {"Hg": 0.67, "S": -0.56, "Cl": -0.54}, "charges_of_unlike_sites_e": {"Hg1": 0.66, "Hg2": 0.61, "Hg3": 0.69, "Hg4": 0.72, "Hg5": 0.65}, "mean_basin_volumes_Å3": {"Hg": 24.3, "S": 25.9, "Cl": 32.3}}, "structure": {"cell": {"a": 14.464, "b": 4.215, "c": 9.763, "beta": 102.09}, "sites": [["Hg", "2a", 0, 0, 0], ["Hg", "2a", 0.0156, 0, 0.6228], ["Hg", "2a", 0.2908, 0, 0.6926], ["Hg", "2a", 0.4146, 0, 0.3041], ["Hg", "2a", 0.6832, 0, 0.3284], ["S", "2a", 0.2668, 0, 0.4282], ["S", "2a", 0.5419, 0, 0.1319], ["S", "2a", 0.5537, 0, 0.5096], ["S", "2a", 0.8917, 0, 0.7671], ["Cl", "2a", 0.1698, 0, 0.8457], ["Cl", "2a", 0.8329, 0, 0.1525]], "relaxed_in": "r²SCAN+rVV10", "starting_structure": "a calculated one from the Alexandria database"}, "ground_state": {"method": "r²SCAN+rVV10", "program": "our DFT code", "energy_above_hull_meV_per_atom": 104, "magnetic_order": "none"}, "notes_on_the_results": {"notes": ["The remaining notes are on the crystal's structure and ground state.", "The crystal's relaxation moved far from the starting structure.", "In r²SCAN+rVV10, a gap as narrow as this crystal's is often half the real one, or less."]}, "run_times": {"this_property": ["Our DFT code, r²SCAN+rVV10 single point with Bader charges (11 atoms, 144 k-points): 57 s on 16 vCPUs (Intel Xeon)."]}}